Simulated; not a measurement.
{"formula": "BaCaPBr", "space_group": "R3m", "property": "effective masses", "method": {"name": "r²SCAN+rVV10 without spin–orbit coupling or phonons, as the bare bands' conductivity masses, averaged over each edge's carriers at 300 K", "program": "The DFT code and BoltzTraP2 26.3.1", "known_error": "We have no test on bands as narrow as its holes', whose masses depend strongly on the functional, and whose real carriers often hop as small polarons, while in our tests the electrons' masses of 12 semiconductors were 8% off HSE06's."}, "notes": ["A carrier's mass is the harmonic mean over directions.", "The distance to the next band is the least at one k-point, among the states within 0.1 eV of the edge.", "Spin–orbit coupling splits a degenerate valence top, and can make the holes' density-of-states mass lighter.", "Coordinates of k are in the reciprocal axes of the conventional cell.", "The remaining notes are on the crystal's structure and ground state.", "The gap in r²SCAN+rVV10 is typically 20 to 30% too narrow, by our tests."], "values": {"electron_mass_mₑ": 0.5, "electron_masses_by_direction_mₑ": {"in the ab plane": 0.49, "along c": 0.51}, "electron_density_of_states_mass_mₑ": 1.2, "effective_density_of_conduction_states_at_300_K_per_cm3": 3.2e+19, "conduction_bottom_at": "zone-boundary point k = (0, 0.5, 1)", "distance_to_the_next_conduction_band_eV": 1.96, "hole_mass_mₑ": 3.7, "hole_masses_by_direction_mₑ": {"in the ab plane": 3.2, "along c": 5.6}, "hole_density_of_states_mass_mₑ": 6.6, "effective_density_of_valence_states_at_300_K_per_cm3": 4.3e+20, "valence_top_at": "Γ", "distance_to_the_next_valence_band_eV": 0.0}, "structure": {"cell": {"a": 4.43, "c": 22.268}, "sites": [["Ba", "3a", 0, 0, 0], ["Ca", "3a", 0, 0, 0.4731], ["P", "3a", 0, 0, 0.7461], ["Br", "3a", 0, 0, 0.229]], "relaxed_in": "r²SCAN+rVV10", "starting_structure": "a calculated one from the Alexandria database"}, "ground_state": {"method": "r²SCAN+rVV10", "program": "dft", "energy_above_hull_meV_per_atom": 31, "magnetic_order": "none"}, "notes_on_the_results": {"notes": ["Two bands meet at the valence top, to within 5 meV."]}, "run_times": {"this_property": ["r²SCAN+rVV10 single point with band energies, 4 runs (4 atoms, 75 k-points): from 5 s (bands at 57 k-points) to 23 s (bands at 295 k-points) on 4 vCPUs, summing to 54 s.", "r²SCAN+rVV10 single point with band energies, 2 runs (4 atoms, 75 k-points, bands at 320 k-points): 7 s each on 16 vCPUs (Intel Xeon).", "BoltzTraP2, band interpolation and Boltzmann transport (4 atoms, 3 bands, 625 irreducible k-points): 38 s on 4 vCPUs (AMD EPYC).", "Together these used 9.9 vCPU-minutes."]}}